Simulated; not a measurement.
{"formula": "Y3MgZn8", "space_group": "R3m", "property": "relaxed structure and formation energy", "method": {"name": "r²SCAN", "program": "dft", "known_error": "On alloys and other crystals with few anions or none in our tests, it missed measured formation enthalpies by 0.05 eV per atom and volumes by 1.5% on average. Its competing phases and elements may have used any of our builds. Put on one zero, their energies agreed within 0.13 meV per atom in nine of ten, but about one magnetic run in fifty ended in another state."}, "notes": ["A learned potential took the relaxation's first steps, and DFT finished it. No distortion of lower symmetry was looked for, except any that an order of spins or orbitals brings, so the crystal may be unstable against one.", "The hull is built from a list of measured and predicted phases of these elements, in the same method. Most of those were relaxed by a learned potential and then loosely by DFT, which in a few left the potential's cell as it was.", "In our tests the cohesive energies of 22 transition metals missed by 0.4 eV per atom on average, and a compound carries its elements' errors in proportion.", "The states at the Fermi level are averaged over about 0.1 eV.", "A label such as Y1 counts that element's sites, in the structure's order.", "The formation energy is relative to hcp Y (ferromagnetic in r²SCAN, unlike the real metal; the moments lower that metal by about 40 meV per Y atom), hcp Mg and hcp Zn.", "Our list of phases has no other structure of this formula, so none was compared."], "structure": {"cell": {"a": 5.363, "c": 26.388}, "sites": [["Y", "3a", 0, 0, 0], ["Y", "3a", 0, 0, 0.1258], ["Y", "3a", 0, 0, 0.5062], ["Mg", "3a", 0, 0, 0.6293], ["Zn", "3a", 0, 0, 0.3154], ["Zn", "3a", 0, 0, 0.8149], ["Zn", "9b", 0.1658, 0.8342, 0.3978], ["Zn", "9b", 0.1656, 0.8344, 0.8985]], "relaxed_in": "r²SCAN", "before_relaxation": {"source": "a calculated one from the Alexandria database", "space_group": "R3m", "cell": {"a": 5.429, "c": 26.52}, "sites": [["Y", "3a", 0, 0, 0], ["Y", "3a", 0, 0, 0.1255], ["Y", "3a", 0, 0, 0.5068], ["Mg", "3a", 0, 0, 0.6295], ["Zn", "3a", 0, 0, 0.3153], ["Zn", "3a", 0, 0, 0.8148], ["Zn", "9b", 0.1658, 0.8342, 0.3979], ["Zn", "9b", 0.1655, 0.8345, 0.8982]]}}, "values": {"formation_energy_eV_per_atom": -0.334, "energy_above_hull_meV_per_atom": 57, "cohesive_energy_eV_per_atom": 2.49, "band_gap_eV": 0.0, "states_at_fermi_level_per_eV_per_atom": 0.4, "unenhanced_sommerfeld_coefficient_mJ_per_K2_per_mol_of_atoms": 0.93, "density_g_per_cm3": 6.17, "volume_Å3_per_atom": 18.26, "magnetic_order": "none", "dimensions_of_bonding": 3, "is_polar": true, "nearest_neighbours_Å": {"Zn–Zn": 2.66, "Y–Zn": 3.09, "Mg–Zn": 3.1}, "neighbours": {"Y1": "12 Zn (3 at 3.09, 3 at 3.13 and 6 at 3.18 Å), 3 Mg at 3.25 Å and 1 Y at 3.32 Å", "Y2": "12 Zn (6 at 3.13, 3 at 3.15 and 3 at 3.20 Å) and 4 Y (1 at 3.32 and 3 at 3.34 Å)", "Y3": "12 Zn (6 at 3.10, 3 at 3.16 and 3 at 3.25 Å), 1 Mg at 3.25 Å and 3 Y at 3.34 Å", "Mg": "12 Zn (3 at 3.10, 3 at 3.14 and 6 at 3.17 Å) and 4 Y at 3.25 Å", "Zn1": "6 Zn (3 at 2.66 and 3 at 2.70 Å), 3 Y at 3.13 Å and 3 Mg at 3.14 Å [icosahedron]", "Zn2": "6 Zn (3 at 2.69 and 3 at 2.70 Å) and 6 Y (3 at 3.15 and 3 at 3.16 Å) [icosahedron]", "Zn3": "6 Zn at 2.66 to 2.70 Å, 1 Mg at 3.10 Å and 5 Y (2 at 3.13, 2 at 3.18 and 1 at 3.25 Å) [icosahedron]", "Zn4": "6 Zn (2 at 2.66, 1 at 2.69 and 3 at 2.70 Å), 4 Y (1 at 3.09, 2 at 3.10 and 1 at 3.20 Å) and 2 Mg at 3.17 Å [icosahedron]"}, "lowest_mixture_of_other_formulas": [{"formula": "YZn3", "space_group": "Pnma", "share_of_atoms": 0.667, "formation_energy_eV_per_atom": -0.407, "structure_is_from": "the Materials Project"}, {"formula": "YMgZn2", "space_group": "Fm-3m", "share_of_atoms": 0.333, "formation_energy_eV_per_atom": -0.361, "structure_is_from": "the Materials Project"}], "energy_above_that_mixture_meV_per_atom": 57}, "notes_on_the_results": {"notes": ["No lower state came from starting with parallel or opposed spins."]}, "run_times": {"relaxation_and_ground_state": ["The learned potential PET-MAD, first guess at the structure, which DFT may not use (12 atoms): 13 s on 4 vCPUs (AMD EPYC).", "r²SCAN single point, 8 runs (12 atoms): from 14 s (200 k-points, light settings) to 37 s (49 k-points, spin-polarised) on 4 vCPUs (AMD EPYC), summing to 3.6 min.", "r²SCAN single point, 4 runs (24 atoms, spin-polarised, light settings): from 18 s (98 k-points) to 43 s (100 k-points) on 16 vCPUs (AMD EPYC), summing to 2.0 min.", "r²SCAN relaxation, 2 runs (12 atoms): 13 s (196 k-points, 5 steps) and 17 s (500 k-points, 4 steps) on 16 vCPUs (AMD EPYC).", "r²SCAN single point with band energies (12 atoms, 242 k-points, bands at 98 k-points): 14 s on 16 vCPUs (AMD EPYC).", "Together these used 59 vCPU-minutes."]}}